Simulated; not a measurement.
{"formula": "Ca12Bi4N3S", "space_group": "Im-3m", "property": "electric field gradients and quadrupole couplings", "method": {"name": "r²SCAN+rVV10", "program": "dft", "known_error": "In our tests on 74 crystals, 83 quadrupole couplings of various elements lay typically 10% from the measured ones, and within 25% four times in five, though small ones can be far off."}, "notes": ["The gradients are for atoms at rest. Vzz is the tensor's principal value of largest size. A coupling is the size of eQVzz/h, for the isotope's tabulated quadrupole moment Q (Stone, IAEA, INDC(NDS)-0833, 2021, and for Bi arXiv:2503.19488). A site's number counts its element's sites in the structure's order. The gradients are calculated with harder PAW data than usual, which can change the gradients at elements other than Bi by about a tenth.", "Spin–orbit coupling is left out, which can move the gradients at and beside Bi. In our tests it moved some heavy elements' by next to nothing, and Bi's in Bi₂Se₃ by over half."], "caution": "Some of these results are doubtful; see the notes after them.", "values": {"sites": {"Ca1": {"Vzz_1e21_V_per_m2": -7.72, "asymmetry": 0.0, "isotope": "43Ca", "quadrupole_coupling_size_MHz": 7.61, "highest_NQR_line_MHz": 1.63}, "Ca2": {"Vzz_1e21_V_per_m2": -8.41, "asymmetry": 0.0, "isotope": "43Ca", "quadrupole_coupling_size_MHz": 8.3, "highest_NQR_line_MHz": 1.78}, "Bi": {"Vzz_1e21_V_per_m2": -2.49, "asymmetry": 0.0, "Vzz_axis": "along ⟨111⟩", "isotope": "209Bi", "quadrupole_coupling_size_MHz": 25.4, "highest_NQR_line_MHz": 4.23}, "N": {"Vzz_1e21_V_per_m2": -1.94, "asymmetry": 0.0, "isotope": "14N", "quadrupole_coupling_size_MHz": 0.958, "highest_NQR_line_MHz": 0.719}, "S": {"Vzz_1e21_V_per_m2": 0.0}}}, "structure": {"cell": {"a": 9.944}, "sites": [["Ca", "12d", 0.25, 0, 0.5], ["Ca", "12e", 0.2692, 0, 0], ["Bi", "8c", 0.25, 0.25, 0.25], ["N", "6b", 0, 0.5, 0.5], ["S", "2a", 0, 0, 0]], "relaxed_in": "r²SCAN+rVV10", "starting_structure": "a calculated one from the Alexandria database"}, "ground_state": {"method": "r²SCAN+rVV10", "program": "dft", "energy_above_hull_meV_per_atom": 36, "magnetic_order": "none"}, "notes_on_the_results": {"notes": ["Among the atoms of Bi, Vzz lies along 4 different directions.", "By Löwdin's projections, Bi's p orbital along the axis of Vzz holds 1.40 electrons, and the two across it 1.38 each on average. These counts move charge from anions to cations, so they compare only between sites with like neighbours, and to about 0.03 electron. In our tests an imbalance of under 0.2 electron followed the gradient poorly.", "At Ca1, Ca2 and N, a coarser mesh of k-points may change the gradient by up to a quarter, or by 0.04 × 10²¹ V/m² where it is small.", "The remaining notes are on the crystal's structure and ground state.", "The ground state's Fermi level lies about 0.7 eV above a gap of about 1.0 eV, with 1 electron between them for every 20 atoms."]}, "run_times": {"this_property": ["r²SCAN+rVV10 single point with electric field gradients, 2 runs (20 atoms, 800 eV cutoff): 14 s (6×6×6 k-mesh) and 41 s (8×8×8 k-mesh) on 16 vCPUs.", "r²SCAN+rVV10 single point (20 atoms, 6×6×6 k-mesh): 14 s on 16 vCPUs (Intel Xeon).", "Together these used 18 vCPU-minutes."]}}